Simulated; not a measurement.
{"formula": "Sr7Au5", "space_group": "C2/m", "property": "relaxed structure and formation energy", "method": {"name": "r²SCAN", "program": "dft", "known_error": "On alloys and other crystals with few anions or none in our tests, it missed measured formation enthalpies by 0.05 eV per atom and volumes by 1.5% on average. Its competing phases and elements may have used any of our builds. Put on one zero, their energies agreed within 0.13 meV per atom in nine of ten, but about one magnetic run in fifty ended in another state."}, "notes": ["A learned potential took the relaxation's first steps, and DFT finished it. No distortion of lower symmetry was looked for, except any that an order of spins or orbitals brings, so the crystal may be unstable against one.", "The values with spin–orbit coupling rest on a further run, with no atom moved. All the others leave it out.", "The hull is built from a list of measured and predicted phases of these elements, in the same method. Most of those were relaxed by a learned potential and then loosely by DFT, which in a few left the potential's cell as it was.", "In our tests the cohesive energies of 22 transition metals missed by 0.4 eV per atom on average, and a compound carries its elements' errors in proportion.", "The states at the Fermi level are averaged over about 0.1 eV.", "A label such as Sr1 counts that element's sites, in the structure's order.", "The formation energy is relative to fcc Sr (ferromagnetic in r²SCAN, unlike the real metal; the moments lower that metal by about 8 meV per Sr atom) and fcc Au.", "Our list of phases has no other structure of this formula, so none was compared."], "structure": {"cell": {"a": 14.814, "b": 4.352, "c": 13.48, "beta": 104.89}, "sites": [["Sr", "2a", 0, 0, 0], ["Sr", "4i", 0.1559, 0, 0.5488], ["Sr", "4i", 0.2425, 0, 0.8563], ["Sr", "4i", 0.4612, 0, 0.7161], ["Au", "2d", 0, 0.5, 0.5], ["Au", "4i", 0.2013, 0, 0.3112], ["Au", "4i", 0.3829, 0, 0.0769]], "relaxed_in": "r²SCAN", "before_relaxation": {"source": "a calculated one from the Alexandria database", "space_group": "C2/m", "cell": {"a": 14.896, "b": 4.386, "c": 13.571, "beta": 105.13}, "sites": [["Sr", "2a", 0, 0, 0], ["Sr", "4i", 0.1564, 0, 0.5481], ["Sr", "4i", 0.2431, 0, 0.8559], ["Sr", "4i", 0.4617, 0, 0.7159], ["Au", "2d", 0, 0.5, 0.5], ["Au", "4i", 0.2014, 0, 0.3103], ["Au", "4i", 0.3826, 0, 0.077]]}}, "values": {"formation_energy_eV_per_atom": -0.675, "energy_above_hull_meV_per_atom": 40, "cohesive_energy_eV_per_atom": 3.15, "band_gap_eV": 0.0, "states_at_fermi_level_per_eV_per_atom": 0.51, "unenhanced_sommerfeld_coefficient_mJ_per_K2_per_mol_of_atoms": 1.2, "density_g_per_cm3": 6.32, "volume_Å3_per_atom": 34.99, "magnetic_order": "none", "formation_energy_with_spin_orbit_eV_per_atom": -0.674, "band_gap_with_spin_orbit_eV": 0.0, "states_at_fermi_level_with_spin_orbit_per_eV_per_atom": 0.39, "dimensions_of_bonding": 3, "is_polar": false, "nearest_neighbours_Å": {"Sr–Au": 3.11}, "neighbours": {"Sr1": "4 Au at 3.12 Å [square]", "Sr2": "5 Au (2 at 3.12, 2 at 3.27 and 1 at 3.44 Å) and 3 Sr at 4.01 Å", "Sr3": "5 Au (2 at 3.14, 1 at 3.16 and 2 at 3.39 Å) and 1 Sr at 4.01 Å", "Sr4": "4 Au (1 at 3.11, 1 at 3.13 and 2 at 3.20 Å)", "Au1 and Au3": "6 Sr at 3.11 to 3.16 Å [octahedron, angles 84 to 96°]", "Au2": "7 Sr at 3.20 to 3.44 Å"}, "lowest_mixture_of_other_formulas": [{"formula": "Sr3Au2", "space_group": "R-3", "share_of_atoms": 0.625, "formation_energy_eV_per_atom": -0.693, "structure_is_from": "the Materials Project"}, {"formula": "Sr5Au4", "space_group": "Pnma", "share_of_atoms": 0.375, "formation_energy_eV_per_atom": -0.751, "structure_is_by_analogy": true}], "energy_above_that_mixture_meV_per_atom": 40}, "notes_on_the_results": {"notes": ["The relaxed crystal is itself among the listed phases, one from Alexandria.", "No lower state came from starting with parallel or opposed spins."]}, "run_times": {"relaxation_and_ground_state": ["The learned potential PET-MAD, first guess at the structure, which DFT may not use (12 atoms): 16 s on 4 vCPUs (AMD EPYC).", "r²SCAN single point, 14 runs (12 atoms): from 13 s (80 k-points, light settings) to 94 s (80 k-points, spin-polarised, light settings) on 4 vCPUs, summing to 11 min.", "r²SCAN relaxation (12 atoms, 120 k-points, 4 steps): 31 s on 4 vCPUs (AMD EPYC 9R45).", "r²SCAN single point with band energies (12 atoms, 120 k-points, bands at 168 k-points): 48 s on 4 vCPUs (Intel Xeon 6975P-C).", "r²SCAN single point with density of states (12 atoms, 60 k-points, 480-point k-mesh for the density of states): 36 s on 4 vCPUs (Intel Xeon 6975P-C).", "r²SCAN+SOC single point with density of states (12 atoms, 60 k-points, 480-point k-mesh for the density of states): 94 s on 16 vCPUs (Intel Xeon Platinum 8375C).", "Together these used 79 vCPU-minutes."]}}